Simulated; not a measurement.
{"formula": "Ag2TeSe2S", "space_group": "Cmc2_1", "property": "refractive index and optical absorption", "method": {"name": "r²SCAN+rVV10 by independent particles, moved to HSE06's gap, without excitons, local fields, phonons or spin–orbit coupling", "program": "dft", "known_error": "In our tests on 54 crystals with direct gaps over 1.2 eV, it missed the refractive index measured below the gap by 3% on average, while Abbe numbers were about a quarter too high, and absorption near the edge was often only half the measured."}, "notes": ["Local fields, which are strong in a molecule or a molecular ion, would lower the index most along its bonds, and can halve the birefringence. If p, d or f levels of Te form a band edge, spin–orbit coupling mixes them, which can brighten a weak or forbidden transition, though not one that parity forbids, and can shrink the spread between polarisations.", "The onsets share the error of HSE06's gap. In our tests on 80 compounds of Cu or Ag, HSE06 missed the measured gap by 0.35 eV on average, and was usually too narrow.", "Coordinates of k are in the reciprocal axes of the conventional cell.", "The remaining notes are on the crystal's structure and ground state.", "r²SCAN+rVV10 puts Cu's and Ag's filled d levels too high, so such a compound's gap is typically 0.6 to 1.1 eV too narrow, and can close."], "caution": "Some of these results are doubtful; see the notes after them.", "values": {"refractive_index_at_long_wavelengths": 2.78, "electronic_permittivity": 7.73, "refractive_index_at_589_nm": 3.35, "refractive_index_at_589_nm_by_polarisation": {"along a": 3.7, "along b": 3.04, "along c": 3.26}, "birefringence_at_long_wavelengths": 0.323, "birefringence_at_589_nm": 0.66, "abbe_number": null, "onset_of_direct_absorption_at_1_per_μm_eV": 2.19, "onset_above_band_gap_eV": 0.24, "onset_of_direct_absorption_at_10_per_μm_eV": 2.42, "direct_absorption_at_589_nm_per_μm": 0.16, "efficiency_of_an_ideal_solar_cell_0.5_μm_thick_by_direct_absorption_percent": 16.9}, "structure": {"cell": {"a": 11.324, "b": 8.804, "c": 6.571}, "sites": [["Ag", "8b", 0.1424, 0.1488, 0], ["Te", "4a", 0, 0.2918, 0.4685], ["Se", "8b", 0.1824, 0.1361, 0.3963], ["S", "4a", 0, 0.3232, 0.8306]], "relaxed_in": "r²SCAN+rVV10", "starting_structure": "a calculated one from the Alexandria database"}, "ground_state": {"method": "r²SCAN+rVV10", "program": "dft", "energy_above_hull_meV_per_atom": 63, "magnetic_order": "none"}, "notes_on_the_results": {"notes": ["Every transition is moved up by 0.63 eV, which makes the least direct gap 2.06 eV, as in HSE06. The band gap in HSE06 is 1.95 eV, and without phonons nothing is absorbed between the two.", "The transition across r²SCAN+rVV10's least direct gap, at a point near k = (0, 0.67, 0), is forbidden or nearly so: its Kane energy 2|p|²/m is under 0.01 eV. The first transition at that point whose mean Kane energy is 1 eV or more lies 0.61 eV higher.", "Some polarisation reaches 1 per μm at 2.14 eV, and at 2.25 eV all of them do, a spread of 0.11 eV. By axis, it is first reached at 2.14 eV along a, 2.25 eV along b and 2.20 eV along c.", "Up to 9 eV, the mean ε₂, smoothed by 0.1 eV, has peaks of 11 at 3.5 eV, 7.0 at 5.2 eV and 7.0 at 7.8 eV.", "Light of 589 nm lies above the direct gap, so the index there is the real part of a complex one, which we haven't tested and which can change fast with the wavelength. The mean index rises by 0.5659 from 656 to 486 nm, for an Abbe number of 4.2, which doesn't count, since the crystal absorbs at or near those wavelengths.", "Sunlight (AM1.5G) offers 15.8 mA/cm² above the band gap of 1.95 eV, of which a film 500 nm thick on a mirror, with no reflection at its front, absorbs 11.2 by direct transitions. With only the radiative loss of a perfect absorber with that gap, a film's efficiency would be 16.9%.", "Spin–orbit coupling, which is left out, narrows the least direct gap by 0.11 eV, and may move the onsets by as much.", "The remaining notes are on the crystal's structure and ground state.", "Another structure of this formula, one from OQMD in space group Cc, lies 60 meV per atom below the crystal."]}, "run_times": {"this_property": ["HSE06 single point with band energies (12 atoms, 54 k-points, bands at 8 k-points): 55 s on 16 vCPUs (AMD EPYC).", "r²SCAN+rVV10 single point with independent-particle optics (12 atoms, 75 k-points, 151 bands, k·p interpolation between the k-points): 97 s on 4 vCPUs (AMD EPYC).", "r²SCAN+rVV10 single point with independent-particle optics (12 atoms, 75 k-points, 1 k-point for the optics, 19 empty bands): 53 s on 4 vCPUs (AMD EPYC).", "Together these used 25 vCPU-minutes."]}}